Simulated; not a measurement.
{"formula": "Li2CaGeO4", "space_group": "I-42m", "property": "lattice thermal conductivity", "of": {"temperature_K": 600}, "method": {"name": "the phonons' Boltzmann equation with three-phonon, four-phonon and isotope scattering, and wave-like tunnelling between branches, on forces from r²SCAN", "program": "The DFT code, phono3py 4.13 and FourPhonon 1.3, with our own scripts for the force constants", "known_error": "In our test of r²SCAN near 300 K on 7 crystals with such strongly damped phonons, it was typically a factor of 1.4 from the measured value, and mostly too low."}, "notes": ["The conductivity is a mean over directions, for the perfect lattice as it is at 0 K, whether or not that survives to this temperature.", "The force constants were fitted to the forces in 140 randomly displaced supercells, with Born charges found by perturbation theory with r²SCAN.", "The strongest bonds set the cubic forces' share, which says little of a loosely held atom.", "The carriers' medians are weighted by the heat that each mode carries, and that of the free path needn't be the product of the other two. These medians follow whichever modes still carry the heat, so more scattering can raise them.", "Branches are counted from the lowest at each wavevector.", "The phonons' mesh has 1,134 wavevectors, and a listed mode's share of the heat is that of all its equivalent wavevectors together. The modes nearest Γ also stand for the longer waves that the mesh misses, so their shares, and those of the lowest frequencies, depend on the mesh. The four-phonon rates are sampled at random, so the lifetime and share of a mode that is scattered mostly that way can be far off.", "Tunnelling between branches is in the conductivity, and is left out of the shares of the heat and of the medians.", "Wavevectors q are in the reciprocal axes of the conventional cell.", "The remaining notes are on the crystal's structure and ground state.", "The gap in r²SCAN is typically 20 to 30% too narrow, by our tests."], "caution": "Some of these results are doubtful; see the notes after them.", "structure": {"cell": {"a": 5.124, "c": 6.583}, "sites": [["Li", "4d", 0, 0.5, 0.25], ["Ca", "2a", 0, 0, 0], ["Ge", "2b", 0, 0, 0.5], ["O", "8i", 0.2019, 0.2019, 0.3508]], "relaxed_in": "r²SCAN", "starting_structure": "a measured one from the Crystallography Open Database"}, "values": {"conductivity_W_per_m_K": 3.7, "conductivity_by_axis_W_per_m_K": {"a": 4.1, "b": 4.1, "c": 2.8}, "isotopically_pure_conductivity_W_per_m_K": 3.7, "conductivity_in_100_nm_grains_W_per_m_K": 3.3, "conductivity_by_axis_within_one_100_nm_grain_W_per_m_K": {"a": 3.7, "b": 3.7, "c": 2.4}, "frequency_below_which_heat_is_carried_in_100_nm_grains_cm-1": {"50%": 113, "90%": 367}, "percent_of_heat_by_the_lowest_three_branches_in_100_nm_grains": 66, "lattice_thermal_diffusivity_mm2_per_s": 1.0, "isochoric_heat_capacity_MJ_per_m3_K": 3.51, "heat_carriers": {"median_free_path_nm": 7.8, "median_speed_km_per_s": 3.6, "median_lifetime_ps": 1.9, "percent_of_heat_capacity_that_carries_half_the_heat": 1.4}, "frequency_below_which_heat_is_carried_cm-1": {"50%": 107, "90%": 349}, "percent_of_heat_by_frequency_cm-1": {"0 to 50": 13, "50 to 100": 34, "100 to 150": 21, "150 to 200": 13, "200 to 250": 4, "250 to 300": 3, "300 to 350": 2, "350 to 400": 2, "400 to 450": 3, "over 450": 4}, "percent_of_heat_by_branch": {"1": 15, "2": 30, "3": 25, "4": 4, "5": 5, "6": 4, "7 to 24": 16}, "modes_that_carry_the_most_heat": [{"branch": 3, "at": "q = (1/9, 0, 1/7)", "equivalent_wavevectors": 8, "frequency_cm-1": 70, "speed_km_per_s": 6.9, "lifetime_ps": 4.6, "percent_of_heat": 3.9}, {"branch": 3, "at": "q = (1/9, 0, 0)", "equivalent_wavevectors": 4, "frequency_cm-1": 56, "speed_km_per_s": 7.7, "lifetime_ps": 6.1, "percent_of_heat": 3.6}, {"branch": 2, "at": "q = (1/9, 0, 0)", "equivalent_wavevectors": 4, "frequency_cm-1": 27, "speed_km_per_s": 3.6, "lifetime_ps": 19, "percent_of_heat": 2.5}, {"branch": 2, "at": "q = (1/9, 1/9, 1/7)", "equivalent_wavevectors": 8, "frequency_cm-1": 56, "speed_km_per_s": 4.4, "lifetime_ps": 6.8, "percent_of_heat": 2.0}, {"branch": 2, "at": "q = (1/9, 1/9, 0)", "equivalent_wavevectors": 4, "frequency_cm-1": 49, "speed_km_per_s": 4.7, "lifetime_ps": 8.9, "percent_of_heat": 1.7}, {"branch": 3, "at": "q = (1/9, 1/9, 1/7)", "equivalent_wavevectors": 8, "frequency_cm-1": 89, "speed_km_per_s": 6.7, "lifetime_ps": 2.5, "percent_of_heat": 1.7}, {"branch": 3, "at": "q = (2/9, 1/9, 1/7)", "equivalent_wavevectors": 16, "frequency_cm-1": 123, "speed_km_per_s": 6.0, "lifetime_ps": 1.8, "percent_of_heat": 1.7}, {"branch": 2, "at": "q = (1/9, 0, 1/7)", "equivalent_wavevectors": 8, "frequency_cm-1": 43, "speed_km_per_s": 4.2, "lifetime_ps": 5.4, "percent_of_heat": 1.7}], "heat_capacity_weighted_anharmonic_linewidth_percent_of_frequency": 4.7, "that_linewidth_without_four_phonon_scattering_percent": 3.1, "cubic_forces_at_classical_thermal_displacements_percent_of_harmonic": 23, "four_phonon_percent_of_heat_carrying_phonons_scattering": 23, "tunnelling_percent_of_conductivity": 16}, "ground_state": {"method": "r²SCAN", "program": "dft", "energy_above_hull_meV_per_atom": 0, "magnetic_order": "none"}, "notes_on_the_results": {"notes": ["The conductivity would be 29% higher without four-phonon scattering, and unchanged in the relaxation-time approximation.", "Our own correction for the longest sound waves, which phono3py's mesh samples poorly, gives 8% of the conductivity.", "The grains' walls are taken to scatter every phonon. The conductivity in grains includes 0.59 W/(m K) of tunnelling, which was calculated again with the walls' scattering added to the modes' widths. The values by axis within one grain include tunnelling.", "Tunnelling isn't calculated again for the mean values without four-phonon scattering and with one isotope of each element, but is held at 0.59 W/(m K).", "By the fitted force constants, the lowest optical mode at Γ is 185 cm⁻¹, moving the atoms mostly along c, with 76% of its kinetic energy on Ca and 15% on O; and the lowest mode of the waves that double the cell, at the zone-boundary point q = (0, 0, 1), is 104 cm⁻¹, with 53% of its kinetic energy on O and 40% on Ca. A mode can be low because its atoms are heavy, so these shares needn't show which atom is held most loosely.", "At 600 K its phonons are strongly damped. Heat then also shifts their frequencies, which is left out, and can change the value by a third or more.", "A separate calculation of its harmonic spectrum, by frozen waves, found no imaginary mode at its own wavevectors."]}, "run_times": {"this_property": ["Drawing of randomly displaced supercells: 2 s on 4 vCPUs (AMD EPYC).", "r²SCAN single point, 144 runs: from 4 s (24 atoms, 12 k-points) to 28 s (40 atoms, 16 k-points) on 4 vCPUs, summing to 26 min.", "r²SCAN DFPT permittivity and Born charges with their ground state (8 atoms, 5×5×5 k-mesh, further k-points of its own for the field's response): 6 s on 4 vCPUs (AMD EPYC 9R45).", "phono3py and FourPhonon, phonon Boltzmann transport with three-phonon scattering and randomly sampled four-phonon processes, after a fit of force constants to given forces (8 atoms, 1,134 three-phonon q-points): 2.8 min on 16 vCPUs (AMD EPYC).", "Together these used 2.5 vCPU-hours."]}}